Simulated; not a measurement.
{"title": "Further dissociation, on bare Ta(110): first ZnEt₂ dissociates at its bond to Et; and in this step the fragment gives Et to the face", "sort": "further dissociation", "process": "Steps of this sort occur in chemical vapour and atomic layer deposition. These molecules and this surface are one of many combinations that were calculated for comparison, and need not be a working process.", "equation": "ZnEt* → Zn* + Et*", "notation": "A star marks what is bound to the surface. Et is ethyl.", "surface": "bare Ta(110), carrying the product of ZnEt₂ → ZnEt* + Et*. Its Zn atom is bonded to three Ta of the face's own", "molecules": ["ZnEt₂, diethylzinc (DEZ)"], "series": [{"series": "on several surfaces: first ZnEt₂ dissociates at its bond to Et; and in this step the fragment gives Et to the face", "what_changes": "the surface", "here": "bare Ta(110)"}, {"series": "on bare Ta(110): ZnEt₂ loses one Et after another, the first as it arrives from the gas", "what_changes": "the number of ligands already lost", "here": 1}], "method": {"slab": "The slab was cut from the bulk crystal, with 4 atomic layers. The lowest 2 are held at the bulk's places. The cell has r²SCAN+rVV10's own lattice constants. For this record DFT relaxed all but the 32 held atoms of the slab's 79 (Ta₆₄ZnC₄H₁₀), in a periodic cell of 11.41 by 11.41 Å at 109° (1.23 nm²) that is 25 Å high.", "dft": "Plane-wave PAW DFT in our DFT code, with a cutoff of 510 eV (around which the plane waves fade out), a 3×3 mesh of k-points shifted from Γ by 0.5 and 0.5 of a step, Gaussian smearing of 0.2 eV and a dipole correction. Structures were converged on r²SCAN+rVV10's own forces, to 0.03 eV/Å unless a doubt says otherwise, by our optimiser, in which a learned potential only chooses the next point. Each energy is then a single point with a search for lower electronic states, magnetic ones included. The values in rev-vdW-DF2 and RPBE are such single points on r²SCAN+rVV10's structures, and not those methods' own minima or saddles. RPBE has no dispersion term, so can put a state that dispersion binds, as it does a large adsorbed molecule, far too high.", "search": "Paths were searched with the potential PET-MAD (PET-MAD-S 1.6, learned from r²SCAN without spin), with D3(BJ) added. From 3 choices of reacting atoms it relaxed 218 poses with the bonds half made, tried to climb from 32 of them to saddles, and drove the bonds from 20 other starts, and found 22 paths, repeats included. A second learned potential made 143 further searches for saddles. 7 of the lowest paths were then tried in DFT. The record gives one that runs downhill from the gas if there is one, and otherwise the lowest, preferring those without side reactions. Each saddle has a negative curvature in DFT, and was followed down on both sides. A lower path, or another reaction altogether, may exist.", "zero_point_terms": "They are harmonic, from the vibrations of 11 atoms at and around the reacting bonds, with all the others held. Each is for r²SCAN+rVV10's own states, and needn't suit a method whose value is between others.", "warnings": "The optimiser's points go through the program's interface for dynamics, which can warn of a trajectory's energy whenever the search jumps to an unrelated structure. A real change of electronic state at a given structure shows against its single point, and is then listed as a doubt."}, "known_errors": ["This sort of step hasn't been checked against measurements. Where 17 of our saddles' energies from the gas were set against experiments, mostly for small molecules on silicon and metals, r²SCAN+rVV10 was off by 0.38 eV on average (70% of their mean size), and too low in 16. On the same structures the error was 0.30 eV (55%) in rev-vdW-DF2, 0.28 eV (51%) in RPBE.", "In 97 random steps of this kind, searched with one potential, a second search with twice the tries found a path more than 0.1 eV lower, or one with no barrier, in 16, where barriers averaged 0.9 eV. Three slower ones hadn't ended, and neither search can find a mechanism that wasn't among its routes.", "On our structures, mostly of non-metals, VASP's single points repeated 133 of r²SCAN+rVV10's barriers to 0.008 eV on average (1% of their mean size), and 159 reaction energies to 0.012 eV (1%). A finer k-mesh moved such values by under 0.01 eV on average (under 1%), and by 0.17 eV at most.", "Energies are electronic ones, extrapolated to no smearing, with no zero-point, thermal or entropy terms and no spin–orbit coupling. They hold for this slab and coverage, and the slab's size wasn't varied for this case."], "reacting_bonds": {"site_and_mechanism": "towards a Ta atom bonded to ten Ta and one Zn", "bonds_to_break": ["Zn65–C74"], "pairs_that_the_search_drew_together": ["C74–Ta50"]}, "outcome": "One saddle was found on the path.", "values": [{"quantity": "barrier", "definition": "The energy of the saddle less that of the surface before the step. The path itself starts 0.25 eV above the latter, and no barrier between those two was calculated.", "eV": {"r²SCAN+rVV10": 0.31, "rev-vdW-DF2": 0.42, "RPBE": 0.81}, "agreement": "The slab's 2 methods with dispersion span 0.11 eV, or 35% of r²SCAN+rVV10's value.", "zero_point_term_to_add_eV": {"r²SCAN+rVV10": -0.05}}, {"quantity": "reverse barrier", "definition": "The energy of the saddle less that of the path's end.", "eV": {"r²SCAN+rVV10": 0.75, "rev-vdW-DF2": 0.65, "RPBE": 0.47}, "agreement": "The slab's 2 methods with dispersion span 0.10 eV, or 13% of r²SCAN+rVV10's value.", "zero_point_term_to_add_eV": {"r²SCAN+rVV10": 0.1}}, {"quantity": "reaction energy", "definition": "The energy of the path's end less that of the surface before the step. It's negative where the step releases energy. The product is the minimum in which this path ends, and may not be the lowest.", "eV": {"r²SCAN+rVV10": -0.44, "rev-vdW-DF2": -0.23, "RPBE": 0.34}, "agreement": "The slab's 2 methods with dispersion agree on the sign, and span 0.21 eV, or 48% of r²SCAN+rVV10's value. RPBE, without dispersion, has the opposite sign to r²SCAN+rVV10.", "zero_point_term_to_add_eV": {"r²SCAN+rVV10": -0.14}}, {"quantity": "reaction energy to the lowest product found", "definition": "The same equation's energy, to the lowest product of a separate search over sites and conformers, which a learned potential proposed and DFT relaxed. No path to that product was calculated. This case's series take this value. Its route or site, before it relaxed: towards a Ta atom bonded to ten Ta and one Zn. In it Zn65 is bonded to Ta58, Ta53, Ta57 and Ta54; C74 is bonded to H79, H78, C73, Ta49, Ta50 and Ta61.", "eV": {"r²SCAN+rVV10": -0.78, "rev-vdW-DF2": -0.62, "RPBE": -0.1}, "agreement": "The slab's 2 methods with dispersion agree on the sign, and span 0.16 eV, or 21% of r²SCAN+rVV10's value. RPBE, without dispersion, has the same sign as r²SCAN+rVV10."}], "rate_constants": {"about": "log₁₀ of rates in s⁻¹ over one saddle at one site, by harmonic transition-state theory. Each takes its method's energies, and r²SCAN+rVV10's quantum vibrations of the atoms that the zero-point terms cover, with those under 50 cm⁻¹ raised to that. The spread is that of the methods with dispersion. It isn't the whole error, since tunnelling, other paths, anharmonic motion and the other atoms' entropy are left out. None is given where a barrier is too low for the theory, or from a molecule that the method binds by under 3kT. They haven't been checked against measurements, and aren't rates of growth or etching.", "tables": [{"of": "From the surface before the step over the saddle.", "rates": [{"celsius": 100, "log10_per_second": {"r²SCAN+rVV10": 8.4, "rev-vdW-DF2": 7.0, "RPBE": 1.7}, "spread_in_decades": 1.4}, {"celsius": 200, "log10_per_second": {"r²SCAN+rVV10": 9.2, "rev-vdW-DF2": 8.1, "RPBE": 3.9}, "spread_in_decades": 1.1}, {"celsius": 300, "log10_per_second": {"r²SCAN+rVV10": 9.7, "rev-vdW-DF2": 8.8, "RPBE": 5.3}, "spread_in_decades": 0.9}, {"celsius": 400, "log10_per_second": {"r²SCAN+rVV10": 10.0, "rev-vdW-DF2": 9.3, "RPBE": 6.3}, "spread_in_decades": 0.7}]}, {"of": "Backwards from the path's end over the saddle.", "rates": [{"celsius": 100, "log10_per_second": {"r²SCAN+rVV10": 1.6, "rev-vdW-DF2": 3.0, "RPBE": 5.4}, "spread_in_decades": 1.4}, {"celsius": 200, "log10_per_second": {"r²SCAN+rVV10": 4.1, "rev-vdW-DF2": 5.2, "RPBE": 7.1}, "spread_in_decades": 1.1}, {"celsius": 300, "log10_per_second": {"r²SCAN+rVV10": 5.7, "rev-vdW-DF2": 6.6, "RPBE": 8.2}, "spread_in_decades": 0.9}, {"celsius": 400, "log10_per_second": {"r²SCAN+rVV10": 6.9, "rev-vdW-DF2": 7.6, "RPBE": 9.0}, "spread_in_decades": 0.7}]}]}, "states": {"about": "All of these are r²SCAN+rVV10's, unless a key names another method. An atom's number is its place in the cell, and a bonded neighbour is any atom within about 1.3 times the sum of the covalent radii, which at a saddle can be a mere contact. Energies count from the surface before the step, with any arriving gas far away. An imaginary wavenumber is from DFT's curvature along a direction that the optimiser's model gave, so its size is a lower limit. A d band's centre is taken from 10 eV below the Fermi level to 5 eV above. The dipole is the whole cell's, and is positive where its positive end is on top.", "in_order": [{"state": "the surface before the step", "is": "a minimum", "energy_eV": 0.0, "lengths_Å": {"Zn65–C74": 1.96, "C74–Ta50": 4.42}, "bonded_neighbours_Å": {"Ta50": "10 Ta at 2.78 to 3.29, Zn65 2.89", "Zn65": "C74 1.96, Ta49 2.81, Ta54 2.82, Ta50 2.89", "C74": "H78 1.09, H79 1.09, C73 1.53, Zn65 1.96"}, "bader_charges_e": {"Ta50": 0.0, "Zn65": 0.11, "C74": -0.29}, "work_function_eV": 4.47, "d_band_centres_from_the_fermi_level_eV": {"Ta50": 0.46, "Zn65": -6.77}, "dipole_e_Å": 0.38}, {"state": "the path's start", "is": "a minimum", "energy_eV": 0.25, "lengths_Å": {"Zn65–C74": 2.12, "C74–Ta50": 2.46}, "other_bonds_since_the_reactants": "Ta50–H78 and Ta53–Zn65 formed"}, {"state": "the saddle", "is": "a saddle", "energy_eV": 0.31, "lengths_Å": {"Zn65–C74": 2.22, "C74–Ta50": 2.39}, "imaginary_wavenumber_per_cm": 63, "bonded_neighbours_Å": {"Ta50": "H78 2.17, C74 2.39, 10 Ta at 2.83 to 3.50, Zn65 2.96", "Zn65": "C74 2.22, Ta49 2.63, Ta54 2.66, Ta53 2.79, Ta50 2.96", "C74": "H79 1.10, H78 1.13, C73 1.54, Zn65 2.22, Ta50 2.39"}, "bader_charges_e": {"Ta50": 0.31, "Zn65": -0.09, "C74": -0.48}, "work_function_eV": 3.92, "dipole_e_Å": 0.75, "other_bonds_since_the_reactants": "Ta50–H78 and Ta53–Zn65 formed"}, {"state": "the path's end", "is": "a minimum", "energy_eV": -0.44, "lengths_Å": {"Zn65–C74": 3.51, "C74–Ta50": 2.22}, "bonded_neighbours_Å": {"Ta50": "C74 2.22, 10 Ta at 2.79 to 3.46", "Zn65": "Ta53 2.67, Ta49 2.68, Ta54 2.74", "C74": "H79 1.22, H78 1.27, C73 1.54, Ta50 2.22, Ta55 2.37, Ta51 2.73, Ta54 2.73"}, "bader_charges_e": {"Ta50": 0.32, "Zn65": -0.24, "C74": -0.71}, "work_function_eV": 3.89, "dipole_e_Å": 0.76, "other_bonds_since_the_reactants": "Ta51–C74, Ta51–H78, Ta53–Zn65, Ta54–C74, Ta54–H79, Ta55–C74, Ta55–H78 and Ta55–H79 formed, and Ta50–Zn65 parted"}]}, "structures": {"about": "Positions in Å of the reacting groups and the atoms that hold them, with the vacuum along +z. The slab is periodic in its plane, so two bonded atoms may be printed a cell apart. The minima and saddles are r²SCAN+rVV10's.", "the path's start": "Ta49 3.77 5.25 12.83; Ta50 2.98 7.98 13.18; Ta51 1.89 10.77 12.93; Ta53 6.63 5.39 12.95; Ta54 5.81 8.14 12.84; Ta55 4.73 10.75 12.87; Zn65 4.82 6.65 14.82; C73 2.34 7.06 16.51; C74 3.29 7.88 15.63; H78 2.77 8.77 15.19; H79 4.03 8.40 16.24", "the saddle": "Ta49 3.77 5.23 12.82; Ta50 2.95 7.92 13.12; Ta51 1.86 10.78 12.92; Ta53 6.67 5.37 12.94; Ta54 5.79 8.15 12.90; Ta55 4.74 10.81 12.83; Zn65 4.93 6.50 14.80; C73 3.19 7.53 16.58; C74 3.73 8.28 15.35; H78 2.95 9.01 15.00; H79 4.53 8.97 15.64", "the path's end": "Ta49 3.79 5.32 12.88; Ta50 2.84 7.99 12.94; Ta51 1.88 10.78 13.00; Ta53 6.71 5.36 12.88; Ta54 5.68 8.10 12.97; Ta55 4.79 10.84 12.89; Zn65 5.26 6.24 14.93; C73 3.43 9.03 15.90; C74 3.74 9.36 14.42; H78 3.47 10.60 14.40; H79 4.95 9.54 14.46"}, "run_times": ["search for the lowest product with the learned potential PET-MAD and D3(BJ), 2 runs (79 atoms): 339 to 412 s each on 16 vCPUs (AMD EPYC).", "first guesses at the step's saddles with the learned potential PET-MAD and D3(BJ), 2 runs (79 atoms): 280 to 283 s each on 16 vCPUs (AMD EPYC).", "relaxations with a learned potential, and not DFT, 2 runs (79 atoms): 20 to 50 s each on one shared H100.", "checks of the proposed structures with the learned potential PET-MAD and D3(BJ), 3 runs (79 atoms): 19 to 63 s each on 8 vCPUs (AMD EPYC, Intel Xeon).", "r²SCAN+rVV10 relaxation in our DFT code, with the learned potential PET-MAD choosing the steps, 10 runs (64 to 79 atoms): 187 to 817 s each on 16 vCPUs (AMD EPYC, Intel Xeon).", "r²SCAN+rVV10 single point in our DFT code, with a search for lower electronic states, 13 runs (64 to 79 atoms): 1,110 to 5,400 s each on 16 vCPUs (AMD EPYC, AMD EPYC 9755, Intel Xeon).", "r²SCAN+rVV10 relaxation of a molecule in our DFT code, with the learned potential PET-MAD choosing the steps (15 atoms): 26 s on 8 vCPUs (AMD EPYC).", "r²SCAN+rVV10 single point of a molecule in our DFT code, with a search for lower electronic states (15 atoms): 30 s on 8 vCPUs (AMD EPYC).", "search for the step's paths with the learned potential PET-MAD and D3(BJ) (79 atoms): 1,638 s on 16 vCPUs (Intel Xeon).", "searches for saddles and their ends with a learned potential, and not DFT, 3 runs (79 atoms): 17 to 122 s each on one shared H100.", "turning groups about their bonds, with no energies: 3 s on 4 vCPUs (AMD EPYC).", "r²SCAN+rVV10 search for saddles and their ends in our DFT code, with the learned potential PET-MAD choosing the steps (79 atoms): 27,429 s on 16 vCPUs (Intel Xeon).", "rev-vdW-DF2 single point in our DFT code, with a search for lower electronic states (79 atoms): 1,089 s on 16 vCPUs (Intel Xeon).", "RPBE single point in our DFT code, with a search for lower electronic states, 2 runs (79 atoms): 1,157 to 1,389 s each on 16 vCPUs (AMD EPYC 9755, Intel Xeon).", "a run of our DFT code that needed more memory (79 atoms): 1,394 s on 16 vCPUs (AMD EPYC 9755).", "rev-vdW-DF2 single point in our DFT code, with a search for lower electronic states (79 atoms): 422 s on 32 vCPUs (AMD EPYC).", "rev-vdW-DF2 single points on 2 structures in our DFT code, with a search for lower electronic states (79 atoms): 3,963 s on 16 vCPUs (Intel Xeon).", "RPBE single points on 2 structures in our DFT code, with a search for lower electronic states (79 atoms): 2,491 s on 16 vCPUs (Intel Xeon).", "r²SCAN+rVV10 force constants by finite differences in our DFT code, 3 runs (79 atoms): 7,686 to 13,098 s each on 16 vCPUs (Intel Xeon)."]}